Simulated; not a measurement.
{"formula": "Cd2Sn2AsP3", "space_group": "C2", "property": "infrared spectrum", "method": {"name": "r²SCAN+rVV10, from the harmonic vibrations at Γ and the Born charges, with the response to a field in r²SCAN", "program": "dft", "known_error": "In our tests of r²SCAN on 200 measured infrared and Raman lines of 41 crystals, half of the frequencies were within 1.6% and nine in ten within 7%, soft ones worst, but no intensity was compared with a measurement."}, "notes": ["By symmetry, the optical modes are 10A + 11B, seen in both Raman and infrared spectra.", "The lines are at their harmonic, transverse frequencies. Stability away from Γ wasn't calculated. Only some are described one by one, mostly the strongest. Intensities are areas, averaged over directions and for a mole of the formula as it's written. A relative one has the largest as 100. Brackets give the direction of the field that is absorbed. Only the main shares of the kinetic energy are given. A line with no motion named may still stretch bonds.", "The values leave out spin–orbit coupling."], "caution": "Some of these results are doubtful; see the notes after them.", "values": {"infrared_active_lines": 21, "strongest_line_cm-1": 280, "its_intensity_km_per_mol": 435, "total_intensity_km_per_mol": 2474, "highest_polar_longitudinal_frequency_cm-1": 353, "lines": [{"frequency_cm-1": 52, "symmetry": "B (⊥ b)", "relative_intensity": 0, "raman_active": true, "kinetic_energy": "Cd 65%, Sn 17%"}, {"frequency_cm-1": 194, "symmetry": "B (⊥ b)", "relative_intensity": 25, "raman_active": true, "kinetic_energy": "As 76%, Cd 22%"}, {"frequency_cm-1": 226, "symmetry": "B (⊥ b)", "relative_intensity": 29, "raman_active": true, "kinetic_energy": "As 69%, Sn 27%"}, {"frequency_cm-1": 277, "symmetry": "A (∥ b)", "relative_intensity": 65, "raman_active": true, "kinetic_energy": "P 85%", "motion": "stretches Cd–P"}, {"frequency_cm-1": 280, "symmetry": "B (⊥ b)", "relative_intensity": 100, "raman_active": true, "kinetic_energy": "P 87%", "motion": "stretches Cd–P"}, {"frequency_cm-1": 283, "symmetry": "B (⊥ b)", "relative_intensity": 52, "raman_active": true, "kinetic_energy": "P 92%", "motion": "stretches Cd–P"}, {"frequency_cm-1": 300, "symmetry": "A (∥ b)", "relative_intensity": 39, "raman_active": true, "kinetic_energy": "P 91%", "motion": "stretches Sn–P and Cd–P"}, {"frequency_cm-1": 308, "symmetry": "B (⊥ b)", "relative_intensity": 100, "raman_active": true, "kinetic_energy": "P 81%, Sn 16%", "motion": "stretches Sn–P and Cd–P"}, {"frequency_cm-1": 328, "symmetry": "A (∥ b)", "relative_intensity": 56, "raman_active": true, "kinetic_energy": "P 86%", "motion": "stretches Sn–P"}, {"frequency_cm-1": 342, "symmetry": "B (⊥ b)", "relative_intensity": 61, "raman_active": true, "kinetic_energy": "P 86%", "motion": "stretches Sn–P"}], "all_absorbing_lines_cm-1": [52, 54, 71, 74, 87, 92, 142, 146, 171, 194, 216, 226, 277, 280, 283, 300, 308, 328, 329, 332, 342], "their_relative_intensities": [0, 0, 0, 0, 0, 0, 6, 3, 0, 25, 15, 29, 65, 100, 52, 39, 100, 56, 5, 11, 61]}, "structure": {"cell": {"a": 13.078, "b": 5.941, "c": 5.977, "beta": 116.98}, "sites": [["Cd", "4c", 0.1296, 0, 0.87], ["Sn", "4c", 0.1257, 0.5111, 0.3787], ["As", "2a", 0, 0.2562, 0], ["P", "2b", 0, 0.7509, 0.5], ["P", "4c", 0.2504, 0.2594, 0.7409]], "relaxed_in": "r²SCAN+rVV10", "starting_structure": "a calculated one from the Open Quantum Materials Database"}, "ground_state": {"method": "r²SCAN+rVV10", "program": "dft", "energy_above_hull_meV_per_atom": 2, "magnetic_order": "none"}, "notes_on_the_results": {"notes": ["The second strongest line, at 308 cm⁻¹, is 100% as strong as the strongest, so a small error could make them change places.", "The Born charges, as means over directions and each element's atoms, are 2.09 for Cd, 2.63 for Sn, −2.05 for As and −2.47 for P.", "The remaining notes are on the crystal's structure and ground state.", "At its size, the gap in r²SCAN+rVV10 is typically 20 to 40% too narrow, by our tests, and can be under half the real one."]}, "run_times": {"this_property": ["r²SCAN+rVV10 finite-difference Γ-point phonons with their ground state (8 atoms, 200 k-points): 8.7 min on 16 vCPUs (Intel Xeon).", "r²SCAN DFPT permittivity and Born charges with their ground state (8 atoms, 200 k-points, 5,280-point k-mesh for the field's response in a reduced basis): 56 min on 32 vCPUs (Intel Xeon).", "Together these used 32 vCPU-hours."]}}